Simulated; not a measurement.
{"material": "amorphous Ta₀.₆Y₀.₄O₂.₁ on monolayer MoTe₂", "family": "amorphous insulators on monolayer channels", "design": {"channel": "MoTe2", "host": "Ta", "guest": "Y", "share": 0.4, "nitrogen": 0}, "what": "one cell of amorphous Ta₀.₆Y₀.₄O₂.₁", "formula": "Ta19Y13O67", "method": "Quenched from the melt with the learned potential PET-MAD, which also gave the vibrations, and relaxed with its cell in r²SCAN (our DFT code). The gap with vibrations is from one snapshot, so its difference from the gap at rest is noisy. A gap is at Γ. It passes over one filled level for every 20 anions, and up to as many empty ones that are spread over fewer than ten atoms. The optical permittivity is from r²SCAN in VASP.", "check_against_measurements": {"summary": "This method failed its check, against 20 barriers for holes by photoemission on MoS₂ and WS₂ of one or more layers. A change of insulator was 1.31 eV off (root mean square), where 0.5 was allowed and predicting no change gives 1.28. The values were 1.0 eV off, and the worst, one each of TiO₂ and ZnO, 2.5 eV. Three changes of channel on silica were 0.95 eV off, against 0.57. Six conduction edges by internal photoemission were from 0.4 eV too low to 1.4 eV too high. These figures are from before hydrogen was tethered to the anions in the melt. The channel's gap, which the barrier for electrons subtracts, is unchecked, as are the density, the permittivity and the bonds.", "properties": {}}, "caveats": ["By our own rule, a cell is partly crystallised if its cations' strongest Bragg peak is over half a perfect crystal's. Glassy ones have 0.15 to 0.4 of it, and some lie between.", "The hybrid's gaps of these glasses can miss those of real films by about 2 eV either way. Silica's is 9.9 eV against a measured 8.9 (Afanas'ev and Stesmans, 2000)."], "quench_ps": 13.8, "partly_crystallised": false, "density_g_cm3": 6.68, "optical_permittivity_zz": 3.89, "gap_ev": {"r2scan": 4.338, "hse06": 5.401, "dielectric_dependent_pbe0": 6.238, "dielectric_dependent_pbe0_with_vibrations": 5.907}, "cations": {"Ta": {"anions_around": 5.526, "median_bond_angstrom": 1.952}, "Y": {"anions_around": 7.0, "median_bond_angstrom": 2.328}}, "largest_force_left_ev_angstrom": 0.049, "structure_from_learned_potential": {"lattice_angstrom": [[11.215, 0.0, 0.0], [0.0, 11.215, 0.0], [0.0, 0.0, 11.215]], "sites_fractional": [["Ta", 0.1627, 0.5918, 0.0914], ["Ta", 0.9969, 0.6171, 0.8602], ["Ta", 0.1069, 0.0922, 0.9152], ["Y", 0.5, 0.7152, 0.1388], ["Y", 0.4033, 0.0133, 0.0191], ["O", 0.8118, 0.9834, 0.1453], ["O", 0.6561, 0.1322, 0.31], ["Ta", 0.293, 0.9848, 0.53], ["O", 0.4497, 0.9375, 0.5039], ["O", 0.6391, 0.8227, 0.2234], ["O", 0.2105, 0.0892, 0.0414], ["O", 0.751, 0.6021, 0.3751], ["O", 0.2937, 0.7281, 0.4012], ["Ta", 0.3761, 0.3523, 0.0404], ["O", 0.0339, 0.5528, 0.4997], ["O", 0.8666, 0.2291, 0.1931], ["O", 0.5367, 0.3722, 0.0057], ["O", 0.1058, 0.7017, 0.2314], ["Y", 0.9753, 0.344, 0.0757], ["O", 0.6575, 0.0461, 0.611], ["O", 0.2901, 0.3153, 0.8952], ["O", 0.0545, 0.7031, 0.0077], ["Ta", 0.2508, 0.8134, 0.249], ["O", 0.1042, 0.4816, 0.2073], ["Y", 0.1083, 0.7056, 0.6113], ["O", 0.2808, 0.4748, 0.4162], ["Y", 0.9679, 0.8506, 0.1154], ["Y", 0.8664, 0.9118, 0.7864], ["O", 0.3969, 0.1986, 0.1073], ["O", 0.9881, 0.0133, 0.296], ["O", 0.2968, 0.2089, 0.3413], ["O", 0.2965, 0.5116, 0.0061], ["O", 0.0096, 0.8306, 0.4966], ["O", 0.7019, 0.821, 0.7237], ["O", 0.4319, 0.3709, 0.711], ["Y", 0.6359, 0.21, 0.9102], ["Y", 0.7884, 0.1967, 0.5959], ["O", 0.908, 0.0299, 0.6334], ["O", 0.2001, 0.1145, 0.7772], ["O", 0.7104, 0.4072, 0.5311], ["Ta", 0.5908, 0.4195, 0.6618], ["O", 0.6388, 0.524, 0.77], ["O", 0.4703, 0.8725, 0.7259], ["O", 0.562, 0.8421, 0.9893], ["Ta", 0.5919, 0.8981, 0.6103], ["Ta", 0.7361, 0.788, 0.3497], ["Y", 0.6576, 0.6905, 0.8675], ["O", 0.1499, 0.9089, 0.1568], ["Ta", 0.0674, 0.4012, 0.5885], ["O", 0.1263, 0.0566, 0.5023], ["O", 0.6343, 0.3996, 0.2391], ["Ta", 0.2126, 0.3494, 0.3074], ["O", 0.3514, 0.3997, 0.2047], ["O", 0.8029, 0.8203, 0.9659], ["O", 0.8787, 0.7516, 0.2592], ["O", 0.6336, 0.5969, 0.0491], ["O", 0.5283, 0.5502, 0.5459], ["Y", 0.2768, 0.5028, 0.7958], ["Y", 0.1615, 0.0834, 0.246], ["O", 0.3056, 0.6167, 0.6187], ["O", 0.8779, 0.1508, 0.4334], ["O", 0.501, 0.5998, 0.3299], ["O", 0.6351, 0.7861, 0.4889], ["O", 0.0085, 0.9588, 0.9255], ["O", 0.2598, 0.9501, 0.3618], ["Ta", 0.3739, 0.5969, 0.4649], ["Y", 0.4951, 0.2332, 0.2837], ["Ta", 0.7082, 0.4539, 0.0952], ["O", 0.0751, 0.4903, 0.9676], ["O", 0.5891, 0.0772, 0.0561], ["O", 0.8561, 0.4938, 0.1594], ["O", 0.0653, 0.5231, 0.7262], ["O", 0.208, 0.3459, 0.6692], ["O", 0.9413, 0.3155, 0.6363], ["O", 0.245, 0.8646, 0.6388], ["O", 0.4486, 0.147, 0.843], ["O", 0.0069, 0.2178, 0.9336], ["O", 0.5143, 0.3526, 0.4282], ["Ta", 0.9734, 0.991, 0.4784], ["Ta", 0.816, 0.1026, 0.2803], ["Ta", 0.6176, 0.4842, 0.3987], ["O", 0.0948, 0.3347, 0.431], ["O", 0.3494, 0.1315, 0.5985], ["O", 0.3903, 0.8817, 0.1755], ["O", 0.7694, 0.3392, 0.9927], ["O", 0.9727, 0.7481, 0.7522], ["O", 0.1937, 0.6861, 0.809], ["O", 0.8031, 0.9342, 0.3994], ["Ta", 0.6962, 0.9458, 0.0241], ["Ta", 0.3343, 0.2198, 0.743], ["O", 0.3044, 0.8865, 0.9125], ["Ta", 0.336, 0.7853, 0.7916], ["O", 0.6609, 0.2781, 0.7275], ["Y", 0.9575, 0.586, 0.3188], ["O", 0.843, 0.5847, 0.8893], ["O", 0.307, 0.676, 0.1492], ["O", 0.1229, 0.2652, 0.1893], ["O", 0.4325, 0.6595, 0.8436], ["O", 0.7423, 0.0391, 0.8894]]}, "structure_after_r2scan": {"lattice_angstrom": [[11.172, -0.039, -0.253], [-0.039, 11.441, 0.249], [-0.253, 0.249, 11.029]], "sites_fractional": [["Ta", 0.1603, 0.589, 0.0891], ["Ta", 0.9882, 0.6186, 0.8505], ["Ta", 0.1011, 0.0958, 0.9115], ["Y", 0.4908, 0.719, 0.1084], ["Y", 0.4089, 0.021, 0.0212], ["O", 0.8177, 0.9868, 0.1427], ["O", 0.6483, 0.1325, 0.3047], ["Ta", 0.2993, 0.9857, 0.5308], ["O", 0.4627, 0.9498, 0.5201], ["O", 0.643, 0.8271, 0.1968], ["O", 0.2104, 0.0848, 0.0405], ["O", 0.7475, 0.6138, 0.3587], ["O", 0.2768, 0.7249, 0.4078], ["Ta", 0.3752, 0.3442, 0.0532], ["O", 0.0319, 0.559, 0.4938], ["O", 0.8541, 0.234, 0.1898], ["O", 0.5359, 0.3681, 0.0229], ["O", 0.1054, 0.696, 0.2227], ["Y", 0.9682, 0.3445, 0.0723], ["O", 0.6878, 0.0105, 0.6283], ["O", 0.2935, 0.3115, 0.9004], ["O", 0.0469, 0.6986, 0.9988], ["Ta", 0.2512, 0.8098, 0.2477], ["O", 0.1053, 0.4787, 0.2069], ["Y", 0.1141, 0.7087, 0.6057], ["O", 0.28, 0.4675, 0.4206], ["Y", 0.9664, 0.8464, 0.098], ["Y", 0.8602, 0.9089, 0.7775], ["O", 0.398, 0.1923, 0.1267], ["O", 0.9914, 0.0394, 0.3002], ["O", 0.294, 0.2082, 0.3608], ["O", 0.2919, 0.5, 0.0172], ["O", 0.0169, 0.84, 0.4924], ["O", 0.7216, 0.7902, 0.7096], ["O", 0.4263, 0.3614, 0.6998], ["Y", 0.6398, 0.2161, 0.9103], ["Y", 0.7982, 0.1767, 0.6116], ["O", 0.9331, 0.0326, 0.6397], ["O", 0.1906, 0.1258, 0.7746], ["O", 0.7177, 0.4602, 0.5473], ["Ta", 0.5892, 0.4155, 0.6563], ["O", 0.6083, 0.5097, 0.7829], ["O", 0.4923, 0.8, 0.7132], ["O", 0.5563, 0.8625, 0.9747], ["Ta", 0.604, 0.8735, 0.6018], ["Ta", 0.7411, 0.7941, 0.3305], ["Y", 0.6449, 0.6827, 0.8552], ["O", 0.1405, 0.9094, 0.1672], ["Ta", 0.0574, 0.4063, 0.5853], ["O", 0.1375, 0.0569, 0.4977], ["O", 0.6308, 0.4097, 0.2552], ["Ta", 0.2083, 0.3445, 0.3145], ["O", 0.3544, 0.3886, 0.2196], ["O", 0.8002, 0.8252, 0.9622], ["O", 0.8847, 0.7567, 0.2529], ["O", 0.6398, 0.5976, 0.0519], ["O", 0.5207, 0.5589, 0.5489], ["Y", 0.2577, 0.4915, 0.8029], ["Y", 0.1701, 0.0828, 0.2458], ["O", 0.2993, 0.6032, 0.6259], ["O", 0.864, 0.1454, 0.4384], ["O", 0.4873, 0.6044, 0.3308], ["O", 0.6351, 0.7861, 0.4668], ["O", 0.0071, 0.9605, 0.9197], ["O", 0.2746, 0.9464, 0.3615], ["Ta", 0.3647, 0.5936, 0.4703], ["Y", 0.4945, 0.244, 0.3144], ["Ta", 0.7006, 0.4516, 0.1008], ["O", 0.0712, 0.4909, 0.9612], ["O", 0.5979, 0.0817, 0.0519], ["O", 0.8554, 0.4879, 0.1623], ["O", 0.0612, 0.5279, 0.7222], ["O", 0.1966, 0.3488, 0.6729], ["O", 0.9314, 0.3202, 0.6319], ["O", 0.2603, 0.8617, 0.6392], ["O", 0.4488, 0.1496, 0.8496], ["O", 0.0015, 0.2166, 0.9369], ["O", 0.5385, 0.3559, 0.4623], ["Ta", 0.9802, 0.9976, 0.4765], ["Ta", 0.8083, 0.1038, 0.2757], ["Ta", 0.6179, 0.506, 0.4033], ["O", 0.0838, 0.3399, 0.4302], ["O", 0.351, 0.1294, 0.6051], ["O", 0.3866, 0.8772, 0.1696], ["O", 0.7642, 0.351, 0.9897], ["O", 0.9814, 0.7541, 0.7451], ["O", 0.2057, 0.6834, 0.8147], ["O", 0.8083, 0.9334, 0.3905], ["Ta", 0.6972, 0.9506, 0.0161], ["Ta", 0.3332, 0.2212, 0.7412], ["O", 0.3147, 0.9036, 0.8931], ["Ta", 0.3455, 0.7799, 0.8046], ["O", 0.6645, 0.2732, 0.7165], ["Y", 0.9567, 0.5863, 0.3091], ["O", 0.8333, 0.5903, 0.8718], ["O", 0.3011, 0.6796, 0.1424], ["O", 0.1239, 0.264, 0.1883], ["O", 0.4373, 0.6747, 0.908], ["O", 0.7444, 0.0463, 0.8799]]}, "run_times": ["r²SCAN and HSE06 on the channel in our DFT code, 2 runs (3 to 12 atoms): 17 to 235 s each on 16 vCPUs (AMD EPYC, Intel Xeon).", "melt, quench and vibrations of the glass with PET-MAD, 6 runs (99 atoms): 1,060 to 2,200 s each on 4 vCPUs (AMD EPYC, Intel Xeon).", "r²SCAN relaxation of the glass in our DFT code, 6 runs (99 atoms): 220 to 513 s each on 16 vCPUs (AMD EPYC, Intel Xeon).", "levels of the glass in our DFT code, once with HSE06 and twice with dielectric-dependent PBE0, 6 runs (99 atoms): 176 to 459 s each on 16 vCPUs (AMD EPYC, Intel Xeon).", "melt and quench of the film with PET-MAD, 16 runs (142 atoms): 1,502 to 2,616 s each on 4 vCPUs (AMD EPYC, Intel Xeon).", "relaxation of the sheet on the film with PET-MAD and D3, 16 runs (178 atoms): 366 to 840 s each on 4 vCPUs (AMD EPYC, Intel Xeon).", "r²SCAN+rVV10 relaxation of the stack in our DFT code, 16 runs (178 atoms): 103 to 316 s each on 16 vCPUs (AMD EPYC, Intel Xeon)."]}